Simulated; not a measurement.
{"material": "amorphous SiO₂/largely crystalline HfO₂ with an oxide layer of 50% Mg and 50% Po, at 10.9×10¹⁴ cations/cm²", "family": "thinner and thicker dipole layers between amorphous silica and largely crystalline hafnia", "design": {"dopant": "Mg", "codopant": "Po", "share": 50, "cations": 12}, "added_cations_1e14_per_cm2": {"Mg": 5.44, "Po": 5.44}, "method": "Learned potentials made this structure. NEP89 quenched the two films, and PET-MAD relaxed them, and then, with every mass set to 25 u, melted the middle of the stack at 5000 K, held it at 3200 K for 4.5 ps, cooled it to 1400 K in 9 ps and then to 100 K, and relaxed it. r²SCAN at 500 eV (PAW, Γ point, dipole correction) then relaxed it for up to 12 steps, towards 0.12 eV/Å. Atoms tagged 0 stayed where the potentials put them, and those tagged 2 moved as one body. The undoped stacks' and crystalline oxides' values were calculated beforehand in the DFT code, with the same PAW files. A threshold shift is the vacuum step of a blank, which is the same stack with a layer of HfO₂, less this stack's. The blank's layer has as many cations as this one. What HSE06 adds to the blank is taken from a blank with eight. No cell was tested for whether bonds still join the silica to the hafnia.", "check_against_measurements": "At this dose the method failed its check. With La, Al and Y, mean shifts from the blank were 0.37 V off, where predicting no shift gives 0.29, though the three came out in the measured order. From the stack with no layer, which wasn't the check's zero, they were 0.20 V off. The measured values were interpolated or scaled from other doses, and the other elements and quantities are unchecked at this one. Measured with Mg alone, in other stacks: −0.2 V (Ritzenthaler et al., ICICDT 2015) and −0.5 V (Sato et al., VLSI Symposium 2008), both at unknown doses. No measured shift was compared for Po.", "limits": "There is no silicon channel, gate metal or fixed charge, and the layer was put at the interface by hand. The potentials have no explicit long-range electrostatics. PET-MAD's energies favour large dipoles more than r²SCAN's do, so it probably exaggerates differences between layers. The slab's free faces can set its gap. The melt's height is fixed by an assumed volume for each oxide, which the added thickness mostly repeats.", "note": "This is one small glass. Its step scatters from glass to glass by 0.6 to 1.2 V, depending on the layer, so only the mean of many is a prediction. A state's shares are as the DFT code divides it among the atoms, and another division would give other shares.", "zero_of_the_shifts": "The blank only adds HfO₂ to HfO₂, which should shift nothing, yet its vacuum step lies 0.41 ± 0.05 V from that of the stack with no layer, for an unknown cause. So the zero of these shifts is unsure by about that much, and those from the blank were mostly more negative than the measured ones.", "threshold_shift_of_all_cells_V": {"mean": -0.661, "standard_error": 0.072, "cells": 127, "mean_from_the_stack_with_no_layer": -0.252}, "r2SCAN": {"vacuum_step_hafnia_less_silica_eV": -0.582, "slab_gap_eV": 3.275, "highest_filled_state_shares": {"O": 0.94, "Si": 0.03, "Hf": 0.0, "Po": 0.01, "Mg": 0.01}, "lowest_empty_state_shares": {"O": 0.47, "Si": 0.01, "Hf": 0.05, "Po": 0.45, "Mg": 0.01}, "threshold_shift_V": -0.675, "largest_force_left_eV_per_angstrom": 0.144, "dopants": {"Mg": {"effective_coordination_number": 4.31, "oxygen_bond_angstrom": 2.017, "share_of_its_oxygens_on_Si": 0.36, "share_of_its_oxygens_on_Hf": 0.5}, "Po": {"effective_coordination_number": 3.92, "oxygen_bond_angstrom": 2.114, "share_of_its_oxygens_on_Si": 0.17, "share_of_its_oxygens_on_Hf": 0.65}}, "Si_O_Si_bridges": 41, "oxygens_on_one_Si": 13, "O_O_bonds": 0}, "HSE06_on_that_structure": {"vacuum_step_hafnia_less_silica_eV": -0.695, "slab_gap_eV": 4.234}, "structure_from_the_learned_potentials": {"cell_angstrom": [10.5, 10.5, 30.0], "elements": "O Si Si O O Si Si O O Si O O Si O O O O O Si O O O O O O O O O Si O O Si O O O Si Si O O O Si O O O Si O O Si O O Si Si Si O Si O O O O Si O O Si Si Si O Si Si O O O O Hf Hf O Hf Hf O O O Hf Hf O O O O O O O O O O Hf O O O Hf Hf Hf O O O O O O Hf O Hf O O O O O O O O O Hf Hf Hf O O O Hf O O O Hf O O Hf Hf Hf O O Hf O O Hf O O Hf O Hf O O Po Po O O O Mg Po O O O Mg Mg Po Mg O O O Po O O O Po O Mg O O O Mg", "tags": "100010111110100100110000101010101110111100001000010111000110101000100110121112112212122212122221121221112221121211222221211111121211212222111122111111111111111111111111111111", "positions_angstrom": [[10.146, 0.16, 10.032], [2.773, 7.508, 6.107], [5.548, 6.995, 6.911], [3.584, 1.217, 7.852], [6.801, 8.008, 13.285], [3.217, 6.475, 8.618], [10.472, 4.938, 10.677], [1.217, 3.772, 10.902], [2.9, 0.712, 10.4], [7.447, 7.889, 11.851], [7.637, 2.567, 9.289], [2.497, 7.604, 7.707], [5.443, 3.9, 12.175], [8.548, 8.969, 5.949], [0.393, 4.509, 6.686], [2.216, 8.312, 12.152], [6.854, 7.806, 7.423], [10.115, 5.268, 9.049], [4.049, 0.83, 9.312], [5.175, 7.562, 15.314], [9.142, 8.653, 8.52], [6.147, 5.694, 6.15], [2.276, 0.732, 5.72], [8.913, 0.657, 7.486], [0.594, 6.309, 11.249], [10.33, 0.14, 5.342], [8.707, 1.129, 12.1], [8.212, 4.478, 7.393], [8.817, 10.451, 11.031], [4.796, 1.503, 5.57], [8.026, 6.458, 11.465], [2.027, 4.667, 6.64], [2.934, 6.75, 10.158], [8.686, 8.991, 11.612], [5.062, 2.005, 9.779], [0.05, 9.358, 8.94], [6.07, 3.195, 9.397], [6.646, 4.719, 12.924], [6.434, 8.224, 10.58], [3.836, 4.351, 12.045], [6.69, 4.342, 6.85], [7.545, 0.778, 5.226], [4.416, 7.71, 5.955], [2.776, 3.269, 6.23], [5.98, 9.731, 10.395], [5.593, 3.934, 7.993], [2.401, 5.958, 5.672], [9.656, 5.201, 7.501], [9.346, 6.672, 6.89], [5.404, 2.418, 12.804], [8.824, 0.057, 5.954], [2.318, 3.792, 12.322], [1.678, 7.474, 10.932], [0.947, 8.445, 9.848], [1.202, 10.078, 6.047], [2.55, 5.073, 8.128], [4.798, 6.534, 8.272], [3.536, 9.309, 16.694], [2.343, 2.177, 12.548], [6.364, 1.635, 5.983], [5.989, 4.175, 10.631], [6.475, 1.238, 7.565], [8.202, 5.278, 12.594], [3.366, 1.736, 6.337], [7.773, 1.135, 8.549], [0.888, 9.844, 7.638], [9.984, 6.027, 19.671], [8.456, 7.984, 7.215], [6.737, 3.186, 5.738], [7.414, 4.549, 18.899], [7.56, 0.028, 9.8], [1.851, 8.677, 5.454], [4.747, 3.473, 20.685], [4.654, 2.162, 24.348], [6.831, 5.231, 16.282], [9.965, 0.814, 19.23], [1.391, 8.725, 20.508], [2.903, 1.014, 24.772], [1.234, 1.862, 19.154], [9.781, 5.544, 18.124], [2.901, 10.08, 23.245], [6.406, 10.078, 23.243], [9.94, 4.716, 20.763], [4.654, 3.415, 22.766], [5.028, 10.004, 18.826], [6.406, 8.705, 24.713], [9.904, 8.704, 24.724], [8.165, 8.667, 22.762], [1.56, 0.129, 15.652], [2.902, 6.266, 24.774], [3.945, 2.258, 19.23], [4.654, 0.69, 22.957], [9.901, 4.824, 23.249], [8.153, 5.943, 22.954], [6.405, 1.013, 24.771], [9.806, 0.797, 17.064], [8.007, 8.806, 20.543], [4.653, 7.413, 24.345], [2.908, 6.041, 18.824], [1.146, 8.667, 22.762], [8.156, 3.417, 22.764], [8.418, 9.854, 18.825], [6.466, 4.634, 21.181], [6.454, 9.993, 21.208], [1.153, 0.694, 22.956], [2.9, 4.826, 23.252], [4.652, 5.94, 22.958], [1.036, 3.298, 20.608], [4.51, 4.962, 19.47], [6.405, 3.455, 24.719], [6.347, 2.157, 20.385], [8.156, 0.694, 22.953], [1.038, 9.566, 18.737], [9.994, 9.77, 20.968], [1.153, 3.416, 22.769], [2.9, 8.706, 24.713], [6.404, 6.265, 24.772], [8.156, 2.16, 24.347], [6.404, 4.827, 23.248], [7.993, 3.225, 20.495], [4.655, 8.665, 22.762], [4.82, 6.866, 17.936], [3.234, 7.673, 20.084], [5.352, 8.555, 17.028], [8.641, 2.367, 18.717], [9.802, 2.079, 20.88], [3.768, 5.54, 14.629], [8.155, 7.413, 24.344], [0.928, 6.764, 19.894], [9.899, 3.453, 24.723], [1.52, 8.837, 16.831], [2.531, 2.9, 17.754], [1.15, 7.414, 24.346], [2.826, 4.112, 21.255], [9.9, 6.261, 24.774], [9.904, 10.075, 23.247], [9.904, 1.01, 24.774], [1.151, 5.941, 22.958], [4.729, 9.008, 20.597], [1.996, 6.952, 17.304], [6.268, 7.741, 20.17], [8.516, 9.541, 16.707], [2.904, 3.455, 24.724], [1.153, 2.16, 24.351], [1.676, 4.352, 18.994], [1.484, 4.604, 13.415], [1.91, 5.613, 15.283], [0.053, 1.452, 15.301], [8.858, 7.054, 20.152], [2.175, 7.71, 14.804], [6.376, 10.476, 16.571], [4.894, 5.636, 16.286], [5.599, 1.33, 18.097], [7.329, 7.987, 16.627], [5.691, 0.008, 11.71], [1.12, 2.908, 16.306], [7.256, 6.874, 14.907], [4.052, 0.963, 12.341], [8.397, 4.267, 17.161], [3.497, 0.323, 15.517], [4.932, 9.946, 9.198], [3.893, 10.045, 13.801], [9.265, 4.377, 11.629], [7.336, 1.044, 13.838], [8.698, 5.815, 14.0], [4.024, 1.737, 16.75], [2.896, 9.951, 21.146], [3.885, 7.993, 13.603], [3.29, 4.642, 17.055], [6.148, 5.983, 19.42], [10.126, 8.506, 16.421], [8.742, 10.322, 14.785], [8.26, 2.518, 14.758], [1.318, 1.63, 10.949]]}, "structure_after_r2SCAN": {"cell_angstrom": [10.5, 10.5, 30.0], "elements": "O Si Si O O Si Si O O Si O O Si O O O O O Si O O O O O O O O O Si O O Si O O O Si Si O O O Si O O O Si O O Si O O Si Si Si O Si O O O O Si O O Si Si Si O Si Si O O O O Hf Hf O Hf Hf O O O Hf Hf O O O O O O O O O O Hf O O O Hf Hf Hf O O O O O O Hf O Hf O O O O O O O O O Hf Hf Hf O O O Hf O O O Hf O O Hf Hf Hf O O Hf O O Hf O O Hf O Hf O O Po Po O O O Mg Po O O O Mg Mg Po Mg O O O Po O O O Po O Mg O O O Mg", "tags": "100010111110100100110000101010101110111100001000010111000110101000100110121112112212122212122221121221112221121211222221211111121211212222111122111111111111111111111111111111", "positions_angstrom": [[10.219, 0.194, 9.982], [2.773, 7.508, 6.107], [5.548, 6.995, 6.911], [3.584, 1.217, 7.852], [7.052, 8.201, 13.249], [3.217, 6.475, 8.618], [10.466, 4.923, 10.675], [1.21, 3.765, 10.872], [2.943, 0.676, 10.369], [7.622, 7.964, 11.806], [7.646, 2.576, 9.269], [2.497, 7.604, 7.707], [5.442, 3.949, 12.148], [8.548, 8.969, 5.949], [0.393, 4.509, 6.686], [2.137, 8.386, 12.057], [6.854, 7.806, 7.423], [10.115, 5.268, 9.049], [4.095, 0.8, 9.285], [5.195, 7.85, 15.065], [9.142, 8.653, 8.52], [6.147, 5.694, 6.15], [2.276, 0.732, 5.72], [8.913, 0.657, 7.486], [0.599, 6.283, 11.264], [10.33, 0.14, 5.342], [8.769, 1.182, 12.068], [8.212, 4.478, 7.393], [8.902, 10.524, 11.03], [4.796, 1.503, 5.57], [8.124, 6.487, 11.492], [2.027, 4.667, 6.64], [2.934, 6.735, 10.162], [8.869, 9.007, 11.481], [5.074, 2.0, 9.778], [0.05, 9.358, 8.94], [6.08, 3.193, 9.389], [6.636, 4.8, 12.885], [6.555, 8.242, 10.564], [3.825, 4.356, 11.986], [6.69, 4.342, 6.85], [7.545, 0.778, 5.226], [4.416, 7.71, 5.955], [2.776, 3.269, 6.23], [6.055, 9.731, 10.356], [5.593, 3.934, 7.993], [2.401, 5.958, 5.672], [9.656, 5.201, 7.501], [9.346, 6.672, 6.89], [5.41, 2.477, 12.79], [8.824, 0.057, 5.954], [2.311, 3.787, 12.284], [1.648, 7.458, 10.889], [0.919, 8.364, 9.771], [1.202, 10.078, 6.047], [2.55, 5.073, 8.128], [4.798, 6.534, 8.272], [3.522, 9.707, 16.452], [2.35, 2.171, 12.491], [6.364, 1.635, 5.983], [5.998, 4.191, 10.608], [6.475, 1.238, 7.565], [8.22, 5.289, 12.606], [3.366, 1.736, 6.337], [7.773, 1.135, 8.549], [0.888, 9.844, 7.638], [10.033, 6.414, 19.248], [8.456, 7.984, 7.215], [6.737, 3.186, 5.738], [7.563, 4.975, 18.59], [7.603, 0.049, 9.796], [1.851, 8.677, 5.454], [4.787, 3.858, 20.307], [4.699, 2.589, 23.968], [6.784, 5.518, 16.101], [10.015, 1.172, 18.91], [1.431, 9.09, 20.182], [2.948, 1.44, 24.392], [1.294, 2.211, 18.868], [9.869, 5.906, 17.71], [2.946, 10.506, 22.865], [6.452, 10.505, 22.863], [9.973, 5.121, 20.365], [4.699, 3.842, 22.386], [5.151, 10.355, 18.449], [6.451, 9.132, 24.333], [9.949, 9.131, 24.344], [8.21, 9.094, 22.381], [1.448, 0.363, 15.262], [2.947, 6.693, 24.393], [3.984, 2.54, 18.904], [4.699, 1.117, 22.577], [9.946, 5.251, 22.869], [8.198, 6.37, 22.573], [6.45, 1.44, 24.391], [9.85, 1.043, 16.799], [8.035, 9.165, 20.213], [4.698, 7.839, 23.965], [2.953, 6.386, 18.599], [1.191, 9.093, 22.381], [8.201, 3.844, 22.384], [8.41, 10.267, 18.543], [6.47, 5.01, 20.795], [6.479, 10.39, 20.828], [1.198, 1.12, 22.576], [2.945, 5.253, 22.871], [4.697, 6.367, 22.578], [1.059, 3.705, 20.254], [4.606, 5.2, 18.923], [6.45, 3.881, 24.339], [6.39, 2.564, 19.877], [8.201, 1.12, 22.573], [1.063, 9.922, 18.42], [10.037, 10.174, 20.622], [1.198, 3.842, 22.389], [2.944, 9.132, 24.333], [6.449, 6.692, 24.392], [8.201, 2.587, 23.967], [6.449, 5.254, 22.868], [8.051, 3.642, 20.116], [4.7, 9.092, 22.381], [4.768, 7.255, 17.648], [3.273, 7.998, 19.842], [5.341, 8.911, 16.719], [8.725, 2.793, 18.327], [9.828, 2.497, 20.522], [3.694, 5.976, 14.293], [8.2, 7.839, 23.964], [0.975, 7.127, 19.56], [9.944, 3.879, 24.343], [1.548, 9.114, 16.517], [2.512, 3.196, 17.421], [1.195, 7.84, 23.966], [2.881, 4.656, 20.822], [9.946, 6.688, 24.394], [9.949, 10.501, 22.867], [9.948, 1.436, 24.394], [1.196, 6.368, 22.578], [4.776, 9.369, 20.256], [2.043, 7.238, 17.059], [6.302, 8.085, 19.848], [8.611, 9.747, 16.512], [2.948, 3.882, 24.344], [1.198, 2.586, 23.971], [1.699, 4.688, 18.616], [1.512, 4.548, 13.43], [1.892, 5.885, 15.111], [-0.024, 1.714, 14.999], [8.92, 7.466, 19.708], [2.166, 8.053, 14.642], [6.445, 10.826, 16.038], [4.866, 5.973, 15.978], [5.587, 1.715, 17.784], [7.322, 8.272, 16.524], [5.685, 0.005, 11.648], [1.083, 3.111, 16.054], [7.336, 7.076, 14.834], [4.098, 1.062, 12.19], [8.458, 4.585, 16.82], [3.369, 0.684, 15.221], [5.009, 9.936, 9.146], [3.9, 10.257, 13.653], [9.267, 4.368, 11.647], [7.2, 1.073, 13.973], [8.73, 5.789, 14.032], [4.017, 2.085, 16.41], [2.948, 10.337, 20.755], [3.84, 8.221, 13.426], [3.225, 4.942, 16.598], [6.205, 6.353, 18.971], [10.148, 8.653, 16.218], [8.844, 10.494, 14.6], [8.092, 2.613, 14.833], [1.334, 1.584, 10.898]]}, "run_times": ["melt and quench of 2 cells with the learned potential PET-MAD, 64 runs (174 atoms): 2,159 to 5,844 s each on 4 vCPUs (AMD EPYC, Intel Xeon).", "r²SCAN relaxation, 128 runs (174 atoms): 508 to 2,954 s each on 16 vCPUs (AMD EPYC, Intel Xeon).", "HSE06 single point, 4 runs (174 atoms): 959 to 1,443 s each on 16 vCPUs (AMD EPYC)."]}